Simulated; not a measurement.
{"formula": "Sr3MgIrO6", "space_group": "R-3c", "property": "lattice thermal conductivity", "of": {"temperature_K": 600}, "method": {"name": "the phonons' Boltzmann equation with three-phonon, four-phonon and isotope scattering but none by electrons or spins, and wave-like tunnelling between branches, on forces from r²SCAN", "program": "The DFT code, phono3py 4.13 and FourPhonon 1.3, with our own scripts for the force constants", "known_error": "In our test of r²SCAN near 300 K on 7 crystals with such strongly damped phonons, it was typically a factor of 1.4 from the measured value, and mostly too low. None of those was a metal or a magnet, or held hydrogen."}, "notes": ["The crystal is taken as perfectly ordered, and any mixing of its elements on one kind of site, as in a solid solution, would usually lower the conductivity, and greatly if their masses differ widely.", "The conductivity is a mean over directions, for the perfect lattice as it is at 0 K, whether or not that survives to this temperature.", "The force constants were fitted to the forces in 64 randomly displaced supercells, without the long-range forces of Born charges, which need a gap.", "In r²SCAN the crystal has no gap, or one of under 0.1 eV. Heat that electrons carry, which is most of a good metal's, is left out, and so is their scattering of phonons. In our test, InAs, InSb and black phosphorus, whose calculated gaps are under 0.1 eV, came within 13% of their measured conductivities. Cu, TiC and θ-TaN came within 15% of the lattice's part in published calculations that have that scattering, but W was 4 times as high. Al was about 2 to 3.5 times as high as published even without it. TiN, HfN, TaC and NbC, which were checked for their high values, were 4 to 9 times as high as published lattice parts.", "The strongest bonds set the cubic forces' share, which says little of a loosely held atom.", "The carriers' medians are weighted by the heat that each mode carries, and that of the free path needn't be the product of the other two. These medians follow whichever modes still carry the heat, so more scattering can raise them.", "Branches are counted from the lowest at each wavevector.", "The phonons' mesh has 375 wavevectors, and a listed mode's share of the heat is that of all its equivalent wavevectors together. The modes nearest Γ also stand for the longer waves that the mesh misses, so their shares, and those of the lowest frequencies, depend on the mesh.", "Tunnelling between branches is in the conductivity, and is left out of the shares of the heat and of the medians.", "The grains' walls are taken to scatter every phonon. The values by axis within one grain have the bulk crystal's tunnelling.", "The heat capacity and the diffusivity too are the vibrations' alone.", "The supercells' electrons are smeared by 0.2 eV, which weakens any anomaly that comes from the Fermi surface.", "Wavevectors q are in the reciprocal axes of the conventional cell.", "The values leave out spin–orbit coupling.", "The remaining notes are on the crystal's structure and ground state.", "The ground state's two gaps alone don't show whether spin–orbit coupling has inverted the bands.", "The magnetic orders were compared without spin–orbit coupling, which is strong on Ir, and can change which is lowest.", "r²SCAN can choose the wrong magnetic order, or give one to a crystal that really has none."], "caution": "Some of these results are doubtful; see the notes after them.", "structure": {"cell": {"a": 9.643, "c": 11.096}, "sites": [["Sr", "18e", 0.3649, 0, 0.25], ["Mg", "6a", 0, 0, 0.25], ["Ir", "6b", 0, 0, 0], ["O", "36f", 0.0205, 0.1718, 0.3847]], "relaxed_in": "r²SCAN", "starting_structure": "a calculated one from the Materials Project"}, "values": {"conductivity_W_per_m_K": 2.1, "conductivity_by_axis_W_per_m_K": {"a": 1.9, "b": 1.9, "c": 2.7}, "isotopically_pure_conductivity_W_per_m_K": 2.1, "conductivity_in_100_nm_grains_W_per_m_K": 1.9, "conductivity_by_axis_within_one_100_nm_grain_W_per_m_K": {"a": 1.6, "b": 1.6, "c": 2.5}, "frequency_below_which_heat_is_carried_in_100_nm_grains_cm-1": {"50%": 76, "90%": 306}, "percent_of_heat_by_the_lowest_three_branches_in_100_nm_grains": 61, "lattice_thermal_diffusivity_mm2_per_s": 0.73, "isochoric_heat_capacity_MJ_per_m3_K": 2.91, "heat_carriers": {"median_free_path_nm": 7.2, "median_speed_km_per_s": 2.9, "median_lifetime_ps": 2.2, "percent_of_heat_capacity_that_carries_half_the_heat": 1.1}, "frequency_below_which_heat_is_carried_cm-1": {"50%": 70, "90%": 269}, "percent_of_heat_by_frequency_cm-1": {"0 to 50": 35, "50 to 100": 34, "100 to 150": 12, "150 to 200": 5, "200 to 250": 3, "250 to 300": 2, "300 to 350": 3, "350 to 400": 1, "over 400": 5}, "percent_of_heat_by_branch": {"1": 16, "2": 24, "3": 25, "4": 4, "5": 4, "6": 1, "7 to 66": 26}, "modes_that_carry_the_most_heat": [{"branch": 3, "at": "q = (1/5, 0, 0)", "equivalent_wavevectors": 6, "frequency_cm-1": 44, "speed_km_per_s": 5.3, "lifetime_ps": 9.7, "percent_of_heat": 7.5}, {"branch": 2, "at": "q = (1/5, 0, 0)", "equivalent_wavevectors": 6, "frequency_cm-1": 23, "speed_km_per_s": 2.9, "lifetime_ps": 14, "percent_of_heat": 3.2}, {"branch": 3, "at": "q = (0, 0, 1/5)", "equivalent_wavevectors": 2, "frequency_cm-1": 36, "speed_km_per_s": 5.8, "lifetime_ps": 13, "percent_of_heat": 3.0}, {"branch": 2, "at": "q = (1/5, 0, 1/5)", "equivalent_wavevectors": 6, "frequency_cm-1": 34, "speed_km_per_s": 3.4, "lifetime_ps": 11, "percent_of_heat": 2.8}, {"branch": 2, "at": "q = (0, 1/5, 1/5)", "equivalent_wavevectors": 6, "frequency_cm-1": 34, "speed_km_per_s": 3.4, "lifetime_ps": 10.0, "percent_of_heat": 2.6}, {"branch": 3, "at": "q = (0, 1/5, 1/5)", "equivalent_wavevectors": 6, "frequency_cm-1": 51, "speed_km_per_s": 4.9, "lifetime_ps": 4.3, "percent_of_heat": 2.3}, {"branch": 3, "at": "q = (1/5, 0, 1/5)", "equivalent_wavevectors": 6, "frequency_cm-1": 51, "speed_km_per_s": 5.0, "lifetime_ps": 3.7, "percent_of_heat": 2.0}, {"branch": 3, "at": "q = (1/5, 1/5, 1/5)", "equivalent_wavevectors": 12, "frequency_cm-1": 77, "speed_km_per_s": 4.5, "lifetime_ps": 2.1, "percent_of_heat": 1.5}], "heat_capacity_weighted_anharmonic_linewidth_percent_of_frequency": 6.8, "cubic_forces_at_classical_thermal_displacements_percent_of_harmonic": 21, "four_phonon_percent_of_heat_carrying_phonons_scattering": 9, "tunnelling_percent_of_conductivity": 26}, "ground_state": {"method": "r²SCAN", "program": "dft", "energy_above_hull_meV_per_atom": 0, "magnetic_order": "ferromagnetic", "kind_of_order_is_decided_in_this_method": false}, "notes_on_the_results": {"notes": ["The forces are those of the ferromagnetic state that was calculated, at 0 K. Its spins then have less symmetry than the crystal, so the fit averages the force constants over their domains, and misses the harmonic forces by 4.7%. Heat that the spins carry is left out, and so is their scattering of phonons. That scattering would lower the lattice's part, above all where the spins are disordered.", "The conductivity would be 7% higher without four-phonon scattering, and unchanged in the relaxation-time approximation.", "Our own correction for the longest sound waves, which phono3py's mesh samples poorly, gives 9% of the conductivity.", "Tunnelling isn't calculated again for the mean values without four-phonon scattering, with one isotope of each element and in grains, but is held at 0.55 W/(m K).", "By the fitted force constants, the lowest optical mode at Γ is 117 cm⁻¹, with 99% of its kinetic energy on Sr; and the lowest mode of the waves that double the cell, at q = (1/2, 0, 1/2), is 67 cm⁻¹, moving the atoms mostly perpendicular to c, with 49% of its kinetic energy on Sr, 32% on Ir and 15% on O.", "At 600 K its phonons are strongly damped. Heat then also shifts their frequencies, which is left out, and can change the value by a third or more.", "A separate calculation of its harmonic spectrum, by frozen waves, found no imaginary mode at its own wavevectors.", "The remaining notes are on the crystal's structure and ground state.", "The magnetic order is undecided, since the lowest states are too close to rank with confidence.", "A distortion to a lower symmetry strains the crystal by up to 1.1% and shifts atoms by up to 0.05 Å, which is averaged out in the structure that is given.", "Without a U, the gap in r²SCAN of a compound with moments on an open d shell can be several times too narrow."]}, "run_times": {"this_property": ["Drawing of randomly displaced supercells: 3 s on 4 vCPUs (AMD EPYC).", "r²SCAN single point, 68 runs (spin-polarised): from 81 s (66 atoms, 3×3×3 k-mesh) to 8.2 min (110 atoms, 36 k-points) on 16 vCPUs (AMD EPYC), summing to 3.4 h.", "phono3py and FourPhonon, phonon Boltzmann transport with three-phonon scattering and randomly sampled four-phonon processes, after a fit of force constants to given forces (22 atoms, 375 three-phonon q-points): 6.3 min on 16 vCPUs (AMD EPYC).", "Together these used 55 vCPU-hours."]}}